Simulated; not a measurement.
{"formula": "Rb3TlAc2O6", "space_group": "C2/m", "property": "refractive index and optical absorption", "method": {"name": "r²SCAN by independent particles, moved to HSE06's gap, without excitons, local fields, phonons or spin–orbit coupling", "program": "dft", "known_error": "In our tests on 54 crystals with direct gaps over 1.2 eV, it missed the refractive index measured below the gap by 3% on average, while Abbe numbers were about a quarter too high, and absorption near the edge was often only half the measured."}, "notes": ["If p, d or f levels of Tl form a band edge, spin–orbit coupling mixes them, which can brighten a weak or forbidden transition, though not one that parity forbids, and can shrink the spread between polarisations.", "The onsets share the error of HSE06's gap. In our tests on 150 semiconductors to which it gave 1 to 4 eV, HSE06 missed the measured gap by 0.3 eV on average, and was up to about 1 eV too narrow in ionic ones.", "The remaining notes are on the crystal's structure and ground state.", "The gap in r²SCAN is typically 20 to 30% too narrow, by our tests.", "With spin–orbit coupling a gap in r²SCAN is usually too narrow, so it needn't be nearer the real one than the gap without."], "caution": "Some of these results are doubtful; see the notes after them.", "values": {"refractive_index_at_long_wavelengths": 1.95, "electronic_permittivity": 3.8, "refractive_index_at_589_nm": 2.02, "refractive_index_at_589_nm_by_polarisation": {"perpendicular to the ab plane": 1.95, "along a": 2.06, "along b": 2.06}, "birefringence_at_long_wavelengths": 0.096, "birefringence_at_589_nm": 0.117, "abbe_number": 15, "onset_of_direct_absorption_at_1_per_μm_eV": 3.27, "onset_above_band_gap_eV": 0.55, "onset_of_direct_absorption_at_10_per_μm_eV": 3.53, "direct_absorption_at_589_nm_per_μm": 0, "efficiency_of_an_ideal_solar_cell_0.5_μm_thick_by_direct_absorption_percent": 2.1}, "structure": {"cell": {"a": 6.46, "b": 11.193, "c": 6.925, "beta": 107.91}, "sites": [["Rb", "2a", 0, 0, 0], ["Rb", "4g", 0, 0.3408, 0], ["Tl", "2d", 0, 0.5, 0.5], ["Ac", "4h", 0, 0.1671, 0.5], ["O", "4i", 0.244, 0, 0.6895], ["O", "8j", 0.2218, 0.3412, 0.6903]], "relaxed_in": "r²SCAN", "starting_structure": "a calculated one from the Alexandria database"}, "ground_state": {"method": "r²SCAN", "program": "dft", "energy_above_hull_meV_per_atom": 48, "magnetic_order": "none"}, "notes_on_the_results": {"notes": ["Every transition is moved up by 0.92 eV, which makes the least direct gap 2.82 eV, as in HSE06. The band gap in HSE06 is 2.72 eV, and without phonons nothing is absorbed between the two.", "The transition across r²SCAN's least direct gap, at Γ, is forbidden or nearly so: its Kane energy 2|p|²/m is under 0.01 eV. The first transition at that point whose mean Kane energy is 1 eV or more lies 0.44 eV higher.", "Direct absorption that is under 1 per μm, but can still matter in a thick piece, begins at the least direct gap of 2.82 eV.", "Some polarisation reaches 1 per μm at 3.26 eV, and at 3.43 eV all of them do, a spread of 0.17 eV. The first polarisation lies along a and the last perpendicular to the ab plane, 87° apart.", "Up to 10 eV, the mean ε₂, smoothed by 0.1 eV, has 6 peaks, of which the lowest in energy and the most prominent are 2.5 at 3.9 eV, 4.1 at 5.7 eV, 3.9 at 8.2 eV and 3.6 at 9.5 eV.", "Sunlight (AM1.5G) offers 3.8 mA/cm² above the band gap of 2.72 eV, of which a film 500 nm thick on a mirror, with no reflection at its front, absorbs 1.0 by direct transitions. With only the radiative loss of a perfect absorber with that gap, a film's efficiency would be 2.1%.", "Spin–orbit coupling, which is left out, narrows the least direct gap by 0.20 eV, and may move the onsets by as much. The Abbe number would be lower, with the edge so near to blue light."]}, "run_times": {"this_property": ["HSE06 single point with band energies (12 atoms, 36 k-points, bands at 6 k-points): 34 s on 16 vCPUs (Intel Xeon).", "r²SCAN single point with independent-particle optics, 2 runs (12 atoms, 80 k-points): 47 s (1 k-point for the optics, 44 empty bands) and 21 min (71 empty bands, k·p interpolation between the k-points) on 4 vCPUs (Intel Xeon).", "Together these used 94 vCPU-minutes."]}}